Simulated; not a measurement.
{"formula": "CuWO4", "space_group": "P-1", "property": "the elastic constants, and the bulk, shear and Young's moduli", "method": {"name": "small strains, starting from the crystal as relaxed in PBE+D3", "program": "our DFT code", "run_in": "PBE+D3", "as_run": ["Our DFT code strained the relaxed crystal, in PBE+D3."], "by_quantity": ["bulk modulus: PBE+D3, Hill's mean"], "in_general": "The cell is strained slightly along each independent direction, its atoms are relaxed, and the elastic constants are read from the stresses, in the ground state's own method and magnetic order. The moduli are Hill's means for a dense polycrystal at 0 K. They say how a perfect crystal gives at first, and nothing of when it yields or breaks. Our DFT code, VASP or ABINIT gives the forces and stresses, and our own scripts fit the constants to them. Outside our DFT code they also relax the atoms, and they correct VASP's stress for its cutoff."}, "notes": ["Our DFT code strained the relaxed crystal, in PBE+D3."], "caution": "Some of these results are doubtful; see the notes after them.", "structure": {"cell": {"a": 4.734, "b": 4.899, "c": 5.939, "alpha": 87.56, "beta": 81.73, "gamma": 86.86}, "sites": [["Cu", "2i", 0.0048, 0.2504, 0.3431], ["W", "2i", 0.4801, 0.2541, 0.8289], ["O", "2i", 0.2329, 0.9054, 0.3806], ["O", "2i", 0.252, 0.4301, 0.6504], ["O", "2i", 0.2823, 0.9484, 0.9129], ["O", "2i", 0.2855, 0.4297, 0.12]], "relaxed_in": "PBE+D3", "starting_structure": "a measured one from the Crystallography Open Database"}, "values": {"bulk_modulus_in_GPa": 102, "shear_modulus_in_GPa": 51, "Young's_modulus_in_GPa": 131}, "notes_on_the_results": {"notes": ["Elastic constants in GPa (atoms relaxed under strains of about 1%, x along a and y in the plane of a and b): C₁₁ = 169, C₁₂ = 99.5, C₁₃ = 94.7, C₂₂ = 269, C₂₃ = 102, C₃₃ = 175, C₄₄ = 70.0, C₅₅ = 51.7, C₆₆ = 68.9, C₁₄ = −6.9, C₁₅ = −50.3, C₁₆ = −36.5, C₂₄ = −21.7, C₂₅ = −19.7, C₂₆ = −54.8, C₃₄ = −27.8, C₃₅ = −47.5, C₃₆ = −11.9, C₄₅ = 5.9, C₄₆ = 1.0, C₅₆ = −4.0.", "A polycrystal, by Hill's mean: bulk modulus 102 GPa, shear modulus 50.9 GPa, Young's modulus 131 GPa, Poisson's ratio 0.29. The crystal is so anisotropic that the mean is only a rough guide, since Reuss's and Voigt's bounds put the bulk modulus between 70.7 and 134 GPa and the shear modulus between 42.5 and 59.3 GPa."]}, "run_times": {"this_calculation": ["Our DFT code, PBE+D3 relaxation in a fixed cell for the elastic constants, 13 runs (12 atoms, 378 k-points, spin-polarised): from 36 s (2 steps) to 2.2 min (5 steps) on 16 vCPUs, summing to 18 min."]}}